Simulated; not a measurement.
{"material": "amorphous SiO₂/largely crystalline HfO₂ with an oxide layer of 50% C and 50% Ca", "family": "dipole layers between amorphous silica and largely crystalline hafnia", "design": {"dopant": "C", "codopant": "Ca", "share": 50}, "added_cations_1e14_per_cm2": {"C": 3.63, "Ca": 3.63}, "method": "Learned potentials made this structure. NEP89 quenched the two films, and PET-MAD relaxed them, and then, with every mass set to 25 u, melted the middle of the stack at 5000 K, held it at 3200 K for 4.5 ps, cooled it to 1400 K in 9 ps and then to 100 K, and relaxed it. r²SCAN at 500 eV (PAW, Γ point, dipole correction) then relaxed it for up to 12 steps, towards 0.12 eV/Å. Atoms tagged 0 stayed where the potentials put them, and those tagged 2 moved as one body. The undoped stacks' and crystalline oxides' values were calculated beforehand in the DFT code, with the same PAW files. A threshold shift is the vacuum step of a blank, which is the same stack with a layer of HfO₂, less this stack's. In trials with C alone, no chain of bonds joined the silica to the hafnia in 12 of 16 cells. The shift of such a cell is that of two separate faces with the oxide between them, and not of a bonded gate stack. About half of the carbon was free CO₂.", "check_against_measurements": "This method missed its check: for six elements, differences between mean shifts were 0.32 V off, where 0.25 was allowed and predicting no change gives 0.44. That supports a large change's direction, and not its size. The other quantities are unchecked. No measured shift was compared for C. No measured shift was compared for Ca.", "limits": "There is no silicon channel, gate metal or fixed charge, and the layer was put at the interface by hand. The potentials have no explicit long-range electrostatics. PET-MAD's energies favour large dipoles more than r²SCAN's do, so it probably exaggerates differences between layers. The slab's free faces can set its gap. The melt's height is fixed by an assumed volume for each oxide, which the added thickness mostly repeats.", "note": "This is one small glass. Its step scatters from glass to glass by 0.6 to 1.2 V, depending on the layer, so only the mean of many is a prediction. A state's shares are as the DFT code divides it among the atoms, and another division would give other shares.", "zero_of_the_shifts": "The blank only adds HfO₂ to HfO₂, which should shift nothing, yet its vacuum step lies 0.26 ± 0.05 V from that of the stack with no layer, for an unknown cause. So the zero of these shifts is unsure by about that much, and those from the blank were mostly more negative than the measured ones.", "threshold_shift_of_all_cells_V": {"mean": -0.777, "standard_error": 0.092, "cells": 124, "mean_from_the_stack_with_no_layer": -0.517}, "r2SCAN": {"vacuum_step_hafnia_less_silica_eV": -1.099, "slab_gap_eV": 3.878, "highest_filled_state_shares": {"O": 0.94, "Si": 0.0, "Hf": 0.03, "Ca": 0.02, "C": 0.01}, "lowest_empty_state_shares": {"O": 0.4, "Si": 0.0, "Hf": 0.59, "Ca": 0.0, "C": 0.0}, "threshold_shift_V": 0.215, "largest_force_left_eV_per_angstrom": 1.098, "dopants": {"C": {"effective_coordination_number": 2.44, "oxygen_bond_angstrom": 1.222, "share_of_its_oxygens_on_Si": 0.1, "share_of_its_oxygens_on_Hf": 0.2}, "Ca": {"effective_coordination_number": 5.33, "oxygen_bond_angstrom": 2.388, "share_of_its_oxygens_on_Si": 0.06, "share_of_its_oxygens_on_Hf": 0.59}}, "Si_O_Si_bridges": 47, "oxygens_on_one_Si": 2, "O_O_bonds": 0}, "structure_from_the_learned_potentials": {"cell_angstrom": [10.5, 10.5, 29.0], "elements": "O Si O O O O Si O O O Si O O Si O O Si Si Si O O Si O O O Si Si O Si O O O Si O O Si Si O O Si O Si O Si O O O O Si Si O O Si O O Si O O Si O O O O O O O Si O O O Si O O O Hf O O O O O Hf O O Hf O O Hf O O O Hf O O O Hf O O O Hf O Hf O O O O O O O O O O O Hf O O Hf Hf Hf O O Hf O O Hf Hf Hf Hf Hf Hf Hf O O O Hf Hf Hf O O O O O O Hf O O Ca C O O O O O C Ca O Ca O O Ca O C C O O", "tags": "01001000101100110111010010110011010010011000100000010010000101110110111111221222111211221221211221211122211212222211212222212122211111112111121211111111111111111111", "positions_angstrom": [[7.891, 5.193, 6.174], [9.351, 1.729, 10.24], [6.822, 0.282, 7.903], [1.609, 0.13, 7.854], [1.843, 1.65, 10.153], [0.536, 1.276, 5.732], [8.693, 3.921, 6.838], [8.406, 7.182, 7.875], [2.918, 9.373, 11.504], [0.491, 7.145, 7.767], [8.879, 4.582, 9.972], [7.826, 1.717, 9.715], [2.058, 3.404, 5.224], [9.74, 7.282, 8.814], [9.627, 6.052, 9.954], [7.019, 8.86, 9.752], [4.563, 2.6, 8.112], [2.052, 8.291, 12.437], [3.105, 5.456, 11.277], [7.363, 4.582, 10.589], [5.439, 8.671, 7.607], [9.767, 9.303, 11.229], [3.94, 5.146, 5.085], [1.858, 6.798, 5.494], [2.928, 5.682, 9.688], [4.308, 0.776, 5.784], [6.094, 5.589, 10.678], [0.499, 8.697, 12.093], [6.03, 9.64, 8.757], [7.02, 7.79, 5.701], [5.522, 9.053, 11.895], [2.959, 1.638, 14.483], [7.302, 1.797, 8.169], [9.85, 8.644, 9.723], [4.41, 7.724, 5.339], [0.564, 7.515, 6.171], [6.948, 8.428, 11.314], [9.622, 7.086, 5.543], [4.414, 2.258, 5.035], [2.951, 2.612, 10.859], [9.712, 0.465, 11.222], [1.221, 1.483, 8.656], [6.127, 2.892, 8.21], [3.434, 6.524, 5.821], [4.736, 5.256, 11.55], [3.928, 3.719, 7.158], [5.436, 10.142, 5.426], [4.317, 1.161, 7.375], [8.194, 6.815, 6.294], [3.628, 3.622, 5.569], [8.135, 2.38, 6.886], [2.452, 6.732, 12.044], [0.884, 2.815, 6.153], [3.536, 6.479, 7.431], [10.137, 1.426, 8.866], [1.424, 10.497, 6.232], [8.848, 4.271, 8.398], [2.868, 0.084, 5.496], [5.616, 8.594, 5.99], [9.618, 3.29, 10.722], [0.703, 9.109, 5.913], [6.782, 6.849, 11.425], [2.362, 4.014, 11.417], [4.852, 10.288, 9.708], [10.112, 3.799, 6.064], [4.044, 2.736, 9.665], [4.074, 6.506, 8.922], [1.507, 2.741, 7.669], [5.555, 5.85, 9.152], [8.345, 8.905, 11.966], [4.307, 9.165, 10.754], [4.172, 7.869, 9.809], [2.62, 8.634, 19.589], [6.997, 8.478, 19.736], [10.047, 0.606, 22.436], [8.299, 9.99, 22.149], [7.854, 3.591, 16.18], [6.547, 9.668, 23.96], [8.298, 7.267, 21.957], [8.294, 2.017, 21.949], [6.604, 3.203, 17.687], [9.216, 1.151, 14.876], [5.912, 6.371, 14.981], [4.796, 8.521, 23.538], [10.078, 6.051, 20.359], [8.169, 1.78, 18.431], [1.296, 8.522, 23.541], [1.295, 4.744, 22.151], [3.533, 3.661, 13.836], [4.796, 9.991, 22.146], [8.296, 3.268, 23.535], [8.256, 4.471, 18.736], [8.297, 4.742, 22.149], [0.93, 9.678, 17.369], [8.283, 6.717, 19.648], [3.047, 1.975, 23.905], [3.051, 7.227, 23.914], [8.666, 6.711, 17.658], [6.546, 5.856, 22.44], [4.718, 10.066, 18.997], [2.737, 10.165, 18.208], [2.984, 0.853, 20.31], [4.794, 4.743, 22.15], [6.543, 7.228, 23.908], [6.545, 1.976, 23.903], [2.934, 5.877, 20.308], [1.912, 1.62, 18.038], [4.792, 7.268, 21.954], [9.603, 8.458, 19.48], [4.794, 2.017, 21.949], [10.043, 1.974, 23.908], [1.296, 9.992, 22.148], [3.046, 0.606, 22.434], [1.293, 7.27, 21.959], [9.741, 0.786, 20.286], [8.616, 2.84, 20.015], [8.298, 8.52, 23.54], [9.252, 4.744, 16.875], [3.045, 9.668, 23.961], [1.293, 2.019, 21.951], [4.795, 3.268, 23.535], [10.048, 9.667, 23.964], [10.044, 7.225, 23.917], [1.383, 7.054, 19.783], [10.046, 5.858, 22.443], [1.764, 2.478, 19.882], [1.294, 3.27, 23.537], [6.548, 0.605, 22.433], [3.045, 5.858, 22.442], [9.898, 8.361, 17.414], [8.664, 9.936, 17.495], [4.708, 6.945, 18.675], [6.657, 0.662, 20.375], [4.798, 5.066, 19.482], [4.962, 8.341, 19.912], [4.929, 1.577, 19.693], [6.545, 4.416, 23.963], [6.496, 5.908, 20.367], [3.502, 3.374, 19.643], [10.49, 3.316, 19.752], [3.459, 1.928, 12.311], [10.045, 4.415, 23.965], [8.259, 10.148, 19.442], [3.044, 4.416, 23.965], [3.506, 9.564, 16.517], [2.531, 3.294, 16.332], [4.85, 6.116, 15.34], [6.219, 3.264, 19.77], [10.268, 7.82, 15.402], [5.17, 1.828, 17.719], [3.744, 5.916, 15.663], [0.97, 6.935, 17.863], [8.107, 1.062, 14.552], [2.145, 7.796, 15.979], [0.328, 3.582, 16.749], [10.192, 1.315, 17.248], [7.004, 0.943, 14.222], [2.532, 8.618, 13.916], [4.001, 10.148, 14.507], [9.385, 5.788, 15.091], [3.308, 2.486, 13.578], [10.416, 6.555, 15.017], [1.047, 6.153, 14.687], [5.175, 4.575, 17.612]]}, "structure_after_r2SCAN": {"cell_angstrom": [10.5, 10.5, 29.0], "elements": "O Si O O O O Si O O O Si O O Si O O Si Si Si O O Si O O O Si Si O Si O O O Si O O Si Si O O Si O Si O Si O O O O Si Si O O Si O O Si O O Si O O O O O O O Si O O O Si O O O Hf O O O O O Hf O O Hf O O Hf O O O Hf O O O Hf O O O Hf O Hf O O O O O O O O O O O Hf O O Hf Hf Hf O O Hf O O Hf Hf Hf Hf Hf Hf Hf O O O Hf Hf Hf O O O O O O Hf O O Ca C O O O O O C Ca O Ca O O Ca O C C O O", "tags": "01001000101100110111010010110011010010011000100000010010000101110110111111221222111211221221211221211122211212222211212222212122211111112111121211111111111111111111", "positions_angstrom": [[7.891, 5.193, 6.174], [9.353, 1.727, 10.238], [6.822, 0.282, 7.903], [1.609, 0.13, 7.854], [1.839, 1.609, 10.141], [0.536, 1.276, 5.732], [8.693, 3.921, 6.838], [8.406, 7.182, 7.875], [2.861, 9.257, 11.414], [0.491, 7.145, 7.767], [8.897, 4.575, 9.974], [7.829, 1.723, 9.709], [2.058, 3.404, 5.224], [9.74, 7.282, 8.814], [9.635, 6.053, 9.948], [7.023, 8.851, 9.732], [4.563, 2.6, 8.112], [2.007, 8.19, 12.341], [3.107, 5.341, 11.243], [7.384, 4.55, 10.592], [5.439, 8.671, 7.607], [9.746, 9.293, 11.2], [3.94, 5.146, 5.085], [1.858, 6.798, 5.494], [2.96, 5.532, 9.646], [4.308, 0.776, 5.784], [6.104, 5.538, 10.67], [0.457, 8.643, 12.045], [6.03, 9.64, 8.757], [7.02, 7.79, 5.701], [5.495, 8.972, 11.86], [3.36, 0.708, 14.153], [7.302, 1.797, 8.169], [9.827, 8.656, 9.688], [4.41, 7.724, 5.339], [0.564, 7.515, 6.171], [6.928, 8.39, 11.279], [9.622, 7.086, 5.543], [4.414, 2.258, 5.035], [3.001, 2.484, 10.855], [9.692, 0.443, 11.201], [1.221, 1.483, 8.656], [6.127, 2.892, 8.21], [3.434, 6.524, 5.821], [4.746, 5.214, 11.55], [3.928, 3.719, 7.158], [5.436, 10.142, 5.426], [4.317, 1.161, 7.375], [8.194, 6.815, 6.294], [3.628, 3.622, 5.569], [8.135, 2.38, 6.886], [2.372, 6.614, 11.925], [0.884, 2.815, 6.153], [3.536, 6.479, 7.431], [10.134, 1.428, 8.858], [1.424, 10.497, 6.232], [8.848, 4.271, 8.398], [2.868, 0.084, 5.496], [5.616, 8.594, 5.99], [9.645, 3.284, 10.702], [0.703, 9.109, 5.913], [6.79, 6.812, 11.395], [2.465, 3.874, 11.475], [4.822, 10.233, 9.696], [10.112, 3.799, 6.064], [4.062, 2.682, 9.652], [4.08, 6.425, 8.917], [1.507, 2.741, 7.669], [5.566, 5.778, 9.14], [8.323, 8.871, 11.936], [4.282, 9.095, 10.727], [4.174, 7.783, 9.796], [2.484, 6.973, 19.197], [6.828, 6.835, 19.15], [9.883, -1.05, 21.825], [8.136, 8.333, 21.538], [7.71, 2.018, 15.524], [6.384, 8.011, 23.35], [8.134, 5.61, 21.346], [8.131, 0.36, 21.338], [6.453, 1.617, 17.015], [9.078, -0.523, 14.512], [6.195, 5.305, 15.268], [4.633, 6.864, 22.927], [9.924, 4.4, 19.739], [7.988, 0.178, 17.757], [1.132, 6.866, 22.93], [1.132, 3.087, 21.54], [3.307, 2.913, 13.974], [4.632, 8.334, 21.535], [8.132, 1.611, 22.924], [8.075, 2.843, 18.085], [8.134, 3.085, 21.538], [0.743, 8.13, 16.855], [8.13, 5.08, 19.039], [2.884, 0.318, 23.294], [2.888, 5.57, 23.303], [8.564, 5.092, 17.057], [6.383, 4.199, 21.829], [4.554, 8.479, 18.553], [2.463, 8.533, 17.878], [2.802, -0.734, 19.735], [4.631, 3.086, 21.539], [6.38, 5.571, 23.298], [6.382, 0.319, 23.292], [2.748, 4.189, 19.689], [1.75, 0.036, 17.544], [4.629, 5.611, 21.343], [9.437, 6.826, 18.884], [4.631, 0.36, 21.338], [9.879, 0.317, 23.297], [1.132, 8.335, 21.537], [2.882, -1.05, 21.823], [1.13, 5.613, 21.348], [9.556, -0.872, 19.655], [8.381, 1.186, 19.386], [8.134, 6.863, 22.929], [9.118, 3.179, 16.231], [2.882, 8.012, 23.35], [1.129, 0.362, 21.34], [4.631, 1.611, 22.924], [9.884, 8.01, 23.354], [9.88, 5.568, 23.306], [1.214, 5.407, 19.176], [9.882, 4.201, 21.832], [1.591, 0.924, 19.332], [1.131, 1.613, 22.926], [6.385, -1.052, 21.822], [2.882, 4.201, 21.831], [9.746, 6.761, 16.808], [8.454, 8.282, 16.887], [4.553, 5.321, 18.129], [6.535, -0.902, 19.758], [4.646, 3.443, 18.884], [4.801, 6.716, 19.377], [4.776, -0.037, 19.054], [6.382, 2.759, 23.352], [6.356, 4.248, 19.764], [3.365, 1.751, 18.978], [10.275, 1.642, 19.164], [3.601, 1.606, 12.112], [9.882, 2.758, 23.354], [8.08, 8.488, 18.83], [2.881, 2.759, 23.354], [3.421, 7.973, 16.326], [2.566, 2.034, 16.098], [5.052, 5.191, 15.361], [6.059, 1.645, 19.1], [10.124, 6.334, 14.794], [5.061, 0.152, 17.016], [3.891, 5.121, 15.373], [0.882, 5.411, 17.247], [7.934, -0.697, 14.503], [2.006, 6.625, 15.261], [0.217, 2.076, 16.265], [10.123, -0.21, 16.767], [6.78, -0.874, 14.495], [2.463, 8.332, 13.842], [4.285, 9.292, 14.904], [9.475, 4.215, 14.489], [3.415, 1.786, 13.451], [10.414, 5.093, 14.392], [1.068, 4.85, 14.01], [4.921, 2.926, 16.985]]}, "run_times": ["melt and quench of 2 cells with the learned potential PET-MAD, 64 runs (164 atoms): 2,156 to 4,932 s each on 4 vCPUs (AMD EPYC, Intel Xeon).", "r²SCAN relaxation, 125 runs (164 atoms): 141 to 1,114 s each on 16 vCPUs (AMD EPYC, Intel Xeon).", "HSE06 single point, 4 runs (164 atoms): 451 to 696 s each on 16 vCPUs (AMD EPYC)."]}